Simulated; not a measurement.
{"material": "amorphous SiO₂/largely crystalline HfO₂ with an oxide layer of 50% C and 50% Dy", "family": "dipole layers between amorphous silica and largely crystalline hafnia", "design": {"dopant": "Dy", "codopant": "C", "share": 50}, "added_cations_1e14_per_cm2": {"C": 3.63, "Dy": 3.63}, "method": "Learned potentials made this structure. NEP89 quenched the two films, and PET-MAD relaxed them, and then, with every mass set to 25 u, melted the middle of the stack at 5000 K, held it at 3200 K for 4.5 ps, cooled it to 1400 K in 9 ps and then to 100 K, and relaxed it. r²SCAN in our DFT code at 500 eV (PAW, Γ point, dipole correction) then relaxed it for up to 12 steps, towards 0.12 eV/Å. Atoms tagged 0 stayed where the potentials put them, and those tagged 2 moved as one body. The undoped stacks' and crystalline oxides' values were calculated beforehand in our DFT code, with the same PAW files. A threshold shift is the vacuum step of a blank, which is the same stack with a layer of HfO₂, less this stack's. The learned potential is poor for open 4f shells, so it melted Y in place of Dy, and only the DFT relaxation tells the two apart. There Dy is trivalent, with its 4f electrons held in the core, so their levels are left out of the gap. In trials with C alone, no chain of bonds joined the silica to the hafnia in 12 of 16 cells. The shift of such a cell is that of two separate faces with the oxide between them, and not of a bonded gate stack. About half of the carbon was free CO₂.", "check_against_measurements": "This method missed its check: for six elements, differences between mean shifts were 0.32 V off, where 0.25 was allowed and predicting no change gives 0.44. That supports a large change's direction, and not its size. The other quantities are unchecked. No measured shift was compared for C. Measured with Dy alone, in other stacks: about −0.25 V from a 1 nm cap, of which an unknown share reached the interface (Van Elshocht et al., Journal of Vacuum Science and Technology B 27, 209, 2009).", "limits": "There is no silicon channel, gate metal or fixed charge, and the layer was put at the interface by hand. The potentials have no explicit long-range electrostatics. PET-MAD's energies favour large dipoles more than r²SCAN's do, so it probably exaggerates differences between layers. The slab's free faces can set its gap. The melt's height is fixed by an assumed volume for each oxide, which the added thickness mostly repeats.", "note": "This is one small glass. Its step scatters from glass to glass by 0.6 to 1.2 V, depending on the layer, so only the mean of many is a prediction. A state's shares are as our DFT code divides it among the atoms, and another division would give other shares.", "caution": "Some of these results are doubtful; see the notes after them.", "zero_of_the_shifts": "The blank only adds HfO₂ to HfO₂, which should shift nothing, yet its vacuum step lies 0.26 ± 0.05 V from that of the stack with no layer, for an unknown cause. So the zero of these shifts is unsure by about that much, and those from the blank were mostly more negative than the measured ones.", "threshold_shift_of_all_cells_V": {"mean": -0.302, "standard_error": 0.087, "cells": 124, "mean_from_the_stack_with_no_layer": -0.033}, "r2SCAN": {"vacuum_step_hafnia_less_silica_eV": -0.805, "slab_gap_eV": 4.399, "highest_filled_state_shares": {"Si": 0.0, "O": 0.95, "Hf": 0.04, "C": 0.0, "Dy": 0.0}, "lowest_empty_state_shares": {"Si": 0.01, "O": 0.43, "Hf": 0.48, "C": 0.01, "Dy": 0.07}, "threshold_shift_V": -0.599, "largest_force_left_eV_per_angstrom": 0.699, "dopants": {"C": {"effective_coordination_number": 2.37, "oxygen_bond_angstrom": 1.219, "share_of_its_oxygens_on_Si": 0.0, "share_of_its_oxygens_on_Hf": 0.4}, "Dy": {"effective_coordination_number": 5.64, "oxygen_bond_angstrom": 2.257, "share_of_its_oxygens_on_Si": 0.15, "share_of_its_oxygens_on_Hf": 0.7}}, "Si_O_Si_bridges": 47, "oxygens_on_one_Si": 2, "O_O_bonds": 0}, "structure_from_the_learned_potentials": {"cell_angstrom": [10.5, 10.5, 30.0], "elements": "Si O Si O O Si Si O Si O O O O Si O Si O O O O Si O Si O O Si Si Si O O O O Si O O Si O O O Si O O O Si O Si O O O O O O O Si Si O O O O O O O Si Si Si O Si O O Si O O O Hf O O O Hf Hf O Hf O O O O O O O O O O Hf O O O Hf O O O Hf O O O O O Hf O O O Hf O Hf O Hf Hf O Hf O O O O O Hf Hf O Hf Hf O O O Hf O Hf Hf O O Hf O O O Hf O Hf Hf O O O O C O O O C O Dy Dy O O Dy O Dy C O O C O", "tags": "0000110001101111111110100001111010101101010011010100110011100000000011001221112122121221222111111121221122212212212212111222111122122112212221111111111111111111111111", "positions_angstrom": [[4.75, 7.036, 8.765], [2.42, 5.132, 6.019], [0.911, 1.338, 6.284], [9.968, 1.146, 5.515], [8.333, 0.765, 12.084], [7.156, 5.47, 9.441], [4.015, 5.354, 6.397], [6.361, 6.863, 8.975], [9.177, 10.267, 5.948], [10.387, 7.731, 10.163], [5.107, 2.005, 11.333], [8.077, 5.046, 8.118], [1.765, 4.37, 12.893], [3.828, 1.198, 10.778], [6.019, 4.447, 10.142], [0.439, 8.031, 11.682], [0.201, 4.631, 10.168], [10.156, 9.358, 12.109], [4.342, 0.927, 9.254], [2.05, 8.963, 9.39], [1.596, 4.853, 9.397], [4.184, 5.686, 8.006], [3.055, 8.75, 10.645], [8.884, 2.545, 8.23], [4.571, 6.675, 5.609], [6.017, 2.934, 6.372], [1.333, 4.062, 6.613], [7.706, 1.97, 11.218], [2.777, 4.702, 10.461], [0.398, 5.452, 14.872], [3.551, 10.173, 11.28], [9.097, 10.41, 7.588], [9.37, 4.415, 11.049], [2.568, 8.235, 5.628], [2.674, 2.265, 11.297], [8.727, 3.839, 7.257], [2.067, 8.137, 11.787], [7.028, 1.275, 9.887], [7.56, 3.459, 6.168], [0.463, 5.347, 13.305], [10.188, 4.301, 6.62], [6.997, 3.117, 12.18], [1.618, 2.688, 5.778], [0.97, 7.788, 8.981], [1.671, 6.357, 8.88], [9.88, 0.389, 11.626], [4.386, 8.223, 7.705], [8.912, 2.923, 10.699], [6.209, 0.022, 7.624], [9.911, 0.576, 9.991], [0.701, 8.116, 7.446], [10.209, 9.089, 5.428], [0.16, 6.764, 12.616], [2.861, 3.832, 11.808], [6.171, 10.5, 5.994], [0.667, 1.459, 7.884], [8.269, 5.55, 10.651], [4.376, 4.189, 12.33], [4.165, 7.634, 10.19], [5.818, 1.536, 5.533], [7.659, 10.104, 5.418], [1.819, 3.884, 8.134], [4.148, 8.184, 6.082], [5.887, 1.155, 8.734], [1.2, 8.951, 6.142], [4.926, 4.071, 5.98], [9.696, 1.158, 8.474], [5.078, 9.391, 5.493], [9.762, 4.393, 12.659], [5.607, 3.56, 11.485], [1.77, 10.483, 6.154], [5.759, 2.565, 7.943], [4.227, 4.276, 20.814], [4.346, 2.499, 24.157], [0.346, 9.503, 22.569], [6.64, 9.494, 18.93], [3.9, 2.577, 18.94], [5.272, 9.406, 20.44], [7.012, 7.749, 23.055], [6.717, 0.717, 20.983], [4.349, 5.998, 24.156], [3.203, 0.75, 24.579], [9.391, 0.726, 20.819], [5.645, 7.748, 24.527], [1.497, 4.25, 20.982], [0.348, 6.001, 22.569], [5.596, 9.502, 22.571], [9.144, 9.604, 18.792], [0.393, 4.249, 24.524], [8.122, 2.499, 22.766], [8.124, 6.0, 22.764], [2.824, 4.259, 19.422], [6.747, 7.759, 20.902], [1.394, 2.701, 18.964], [0.88, 0.036, 18.573], [5.416, 6.044, 20.432], [6.676, 2.272, 18.933], [1.534, 0.743, 20.881], [8.452, 4.25, 24.577], [0.018, 5.925, 20.444], [5.594, 2.5, 22.57], [3.204, 7.75, 24.578], [1.473, 7.853, 20.651], [1.342, 5.701, 18.889], [0.343, 2.498, 22.566], [9.598, 2.498, 24.154], [3.202, 4.25, 24.582], [7.743, 4.363, 16.675], [5.644, 4.248, 24.526], [9.601, 9.498, 24.157], [4.254, 0.718, 20.62], [9.597, 5.998, 24.154], [0.396, 0.75, 24.526], [0.364, 1.916, 17.343], [1.761, 4.25, 23.053], [2.874, 9.5, 22.767], [2.801, 0.819, 19.175], [5.597, 5.999, 22.569], [1.623, 2.684, 15.702], [9.467, 7.778, 20.499], [9.479, 4.148, 20.598], [8.455, 0.751, 24.581], [4.348, 9.5, 24.156], [7.011, 0.75, 23.056], [6.677, 6.164, 18.863], [0.047, 9.6, 20.393], [8.054, 7.711, 18.973], [3.566, 9.452, 18.893], [2.872, 2.5, 22.768], [2.875, 5.998, 22.767], [5.357, 2.504, 20.465], [5.644, 0.751, 24.528], [1.761, 0.749, 23.052], [2.702, 7.586, 19.052], [3.159, 5.11, 16.277], [8.123, 9.5, 22.773], [1.763, 7.749, 23.053], [4.2, 7.707, 20.622], [8.454, 7.747, 24.581], [0.395, 7.751, 24.525], [7.01, 4.249, 23.053], [6.696, 4.237, 20.866], [7.862, 0.666, 19.365], [0.034, 2.469, 20.517], [9.272, 5.932, 18.819], [1.532, 9.259, 14.866], [8.411, 3.085, 14.973], [9.86, 3.651, 16.588], [3.43, 5.694, 15.311], [0.327, 1.324, 12.502], [1.447, 7.83, 17.416], [3.843, 9.192, 14.998], [2.712, 1.916, 15.936], [2.435, 1.135, 16.991], [7.871, 4.204, 18.971], [10.394, 2.404, 14.211], [9.028, 7.692, 17.026], [3.889, 5.936, 18.887], [10.427, 9.313, 16.895], [3.678, 6.303, 14.361], [0.051, 6.056, 16.983], [2.699, 9.226, 14.932], [9.32, 2.125, 18.715], [10.11, 0.8, 15.908], [8.589, 3.692, 16.052], [3.714, 1.914, 15.281]]}, "structure_after_r2SCAN": {"cell_angstrom": [10.5, 10.5, 30.0], "elements": "Si O Si O O Si Si O Si O O O O Si O Si O O O O Si O Si O O Si Si Si O O O O Si O O Si O O O Si O O O Si O Si O O O O O O O Si Si O O O O O O O Si Si Si O Si O O Si O O O Hf O O O Hf Hf O Hf O O O O O O O O O O Hf O O O Hf O O O Hf O O O O O Hf O O O Hf O Hf O Hf Hf O Hf O O O O O Hf Hf O Hf Hf O O O Hf O Hf Hf O O Hf O O O Hf O Hf Hf O O O O C O O O C O Dy Dy O O Dy O Dy C O O C O", "tags": "0000110001101111111110100001111010101101010011010100110011100000000011001221112122121221222111111121221122212212212212111222111122122112212221111111111111111111111111", "positions_angstrom": [[4.75, 7.036, 8.765], [2.42, 5.132, 6.019], [0.911, 1.338, 6.284], [9.968, 1.146, 5.515], [8.405, 0.836, 12.13], [7.166, 5.47, 9.444], [4.015, 5.354, 6.397], [6.361, 6.863, 8.975], [9.177, 10.267, 5.948], [10.367, 7.692, 10.135], [5.131, 1.976, 11.369], [8.077, 5.046, 8.118], [1.828, 4.447, 12.834], [3.839, 1.19, 10.805], [6.036, 4.434, 10.128], [0.388, 7.963, 11.669], [0.234, 4.648, 10.177], [10.053, 9.272, 12.072], [4.361, 0.921, 9.279], [2.028, 8.975, 9.402], [1.628, 4.862, 9.395], [4.184, 5.686, 8.006], [3.032, 8.746, 10.656], [8.884, 2.545, 8.23], [4.571, 6.675, 5.609], [6.017, 2.934, 6.372], [1.333, 4.062, 6.613], [7.739, 1.98, 11.188], [2.834, 4.694, 10.422], [0.421, 5.416, 14.862], [3.546, 10.161, 11.288], [9.097, 10.41, 7.588], [9.4, 4.409, 11.043], [2.568, 8.235, 5.628], [2.7, 2.281, 11.275], [8.727, 3.839, 7.257], [2.015, 8.125, 11.778], [7.044, 1.261, 9.886], [7.56, 3.459, 6.168], [0.486, 5.275, 13.303], [10.188, 4.301, 6.62], [7.03, 3.118, 12.145], [1.618, 2.688, 5.778], [0.97, 7.788, 8.981], [1.696, 6.369, 8.88], [9.91, 0.321, 11.591], [4.386, 8.223, 7.705], [8.946, 2.921, 10.658], [6.209, 0.022, 7.624], [9.877, 0.535, 9.971], [0.701, 8.116, 7.446], [10.209, 9.089, 5.428], [0.12, 6.683, 12.583], [2.897, 3.845, 11.787], [6.171, 10.5, 5.994], [0.667, 1.459, 7.884], [8.287, 5.538, 10.651], [4.412, 4.191, 12.314], [4.143, 7.631, 10.184], [5.818, 1.536, 5.533], [7.659, 10.104, 5.418], [1.819, 3.884, 8.134], [4.148, 8.184, 6.082], [5.887, 1.155, 8.734], [1.2, 8.951, 6.142], [4.926, 4.071, 5.98], [9.696, 1.158, 8.474], [5.078, 9.391, 5.493], [9.782, 4.308, 12.655], [5.626, 3.542, 11.473], [1.77, 10.483, 6.154], [5.759, 2.565, 7.943], [3.906, 4.109, 20.594], [4.027, 2.324, 23.981], [0.027, 9.327, 22.393], [6.318, 9.328, 18.761], [3.577, 2.365, 18.784], [4.952, 9.239, 20.268], [6.693, 7.573, 22.878], [6.398, 0.536, 20.8], [4.03, 5.822, 23.98], [2.884, 0.574, 24.403], [9.069, 0.568, 20.627], [5.326, 7.572, 24.351], [1.19, 4.062, 20.786], [0.029, 5.826, 22.393], [5.278, 9.326, 22.395], [8.822, 9.426, 18.626], [0.074, 4.073, 24.348], [7.803, 2.323, 22.59], [7.806, 5.824, 22.588], [2.51, 4.084, 19.194], [6.427, 7.588, 20.722], [1.065, 2.534, 18.756], [0.545, -0.121, 18.396], [5.092, 5.871, 20.255], [6.35, 2.103, 18.77], [1.214, 0.575, 20.696], [8.134, 4.074, 24.401], [-0.294, 5.755, 20.292], [5.275, 2.325, 22.394], [2.886, 7.574, 24.402], [1.153, 7.691, 20.488], [1.026, 5.552, 18.732], [0.024, 2.322, 22.39], [9.279, 2.322, 23.978], [2.883, 4.074, 24.406], [7.46, 4.245, 16.552], [5.325, 4.073, 24.35], [9.282, 9.323, 23.981], [3.921, 0.531, 20.455], [9.278, 5.822, 23.978], [0.077, 0.575, 24.35], [0.024, 1.763, 17.158], [1.442, 4.074, 22.877], [2.556, 9.325, 22.591], [2.481, 0.633, 18.995], [5.278, 5.823, 22.393], [1.222, 2.398, 15.383], [9.148, 7.616, 20.345], [9.162, 3.97, 20.449], [8.136, 0.576, 24.405], [4.029, 9.324, 23.98], [6.692, 0.574, 22.88], [6.364, 5.977, 18.706], [-0.279, 9.439, 20.223], [7.731, 7.537, 18.827], [3.259, 9.279, 18.707], [2.553, 2.325, 22.592], [2.556, 5.823, 22.591], [5.028, 2.322, 20.293], [5.326, 0.575, 24.352], [1.442, 0.573, 22.876], [2.387, 7.427, 18.9], [2.795, 4.12, 16.716], [7.804, 9.324, 22.597], [1.444, 7.574, 22.877], [3.875, 7.535, 20.458], [8.135, 7.571, 24.404], [0.076, 7.575, 24.349], [6.692, 4.074, 22.877], [6.369, 4.063, 20.702], [7.54, 0.5, 19.18], [-0.271, 2.306, 20.343], [8.943, 5.76, 18.699], [1.239, 9.152, 14.736], [7.938, 2.938, 14.798], [9.538, 3.456, 16.273], [3.386, 4.796, 15.953], [0.408, 1.196, 12.448], [1.112, 7.67, 17.267], [3.517, 8.696, 14.554], [2.287, 1.599, 15.609], [2.08, 0.962, 16.766], [7.563, 4.026, 18.843], [9.92, 2.136, 14.078], [8.716, 7.511, 16.885], [3.58, 5.795, 18.688], [10.094, 9.145, 16.74], [3.928, 5.461, 15.189], [-0.284, 5.908, 16.882], [2.39, 8.928, 14.648], [8.995, 1.992, 18.522], [9.706, 0.616, 15.76], [8.222, 3.542, 15.86], [3.224, 1.474, 14.873]]}, "notes_on_the_results": {"known_limit": "Where our DFT code holds a lanthanide's 4f shell in the core, it uses pslibrary's PAW files with an added f projector. That projector was set by agreement with VASP, so a repeat in VASP isn't wholly independent. "}, "run_times": ["melt and quench of 2 cells with the learned potential PET-MAD, 64 runs (166 atoms): 3,417 to 6,874 s each on 4 vCPUs (AMD EPYC, Intel Xeon).", "r²SCAN relaxation in our DFT code, 124 runs (166 atoms): 164 to 922 s each on 16 vCPUs (AMD EPYC, Intel Xeon).", "HSE06 single point in our DFT code, 4 runs (166 atoms): 474 to 797 s each on 16 vCPUs (AMD EPYC, Intel Xeon)."]}